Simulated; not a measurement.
{"formula": "Nb3CrGa2C2", "space_group": "P3m1", "property": "relaxed structure and formation energy", "method": {"name": "r²SCAN", "program": "dft", "known_error": "On magnetic metals in our tests, it missed measured formation enthalpies by 0.08 eV per atom and volumes by 2% on average. Its competing phases and elements may have used any of our builds. Put on one zero, their energies agreed within 0.13 meV per atom in nine of ten, but about one magnetic run in fifty ended in another state."}, "notes": ["A learned potential took the relaxation's first steps, and DFT finished it. No distortion of lower symmetry was looked for, except any that an order of spins or orbitals brings, so the crystal may be unstable against one.", "The hull is built from a list of measured and predicted phases of these elements, in the same method. Most of those were relaxed by a learned potential and then loosely by DFT, which in a few left the potential's cell as it was.", "In our tests the cohesive energies of 22 transition metals missed by 0.4 eV per atom on average, and a compound carries its elements' errors in proportion.", "The states at the Fermi level are averaged over about 0.1 eV.", "A label such as Nb1 counts that element's sites, in the structure's order.", "The formation energy is relative to bcc Nb, antiferromagnetic bcc Cr, α-Ga and graphite.", "Our list of phases has no other structure of this formula, so none was compared.", "r²SCAN puts the magnetic metals Cr, Fe and Co too low in energy beside many of their compounds, so one that has been made can seem unstable, most of all where that element is among its competing phases. In our tests, the formation energies of CoSb, Co₂P, Zr₂Co, HfCo₂, FeGe, FeSi and Cr₃Si lay about 0.1 to 0.2 eV per atom above measured ones, but those of Pt's alloys with Cr or Fe (CrPt₃, FePt, FePt₃ and Fe₃Pt) lay about as far below.", "r²SCAN can give a metal moments that are too large, or that the real one lacks, and can choose the wrong order."], "caution": "Some of these results are doubtful; see the notes after them.", "values": {"formation_energy_eV_per_atom": -0.458, "energy_above_hull_meV_per_atom": 55, "cohesive_energy_eV_per_atom": 5.92, "band_gap_eV": 0.0, "states_at_fermi_level_per_eV_per_atom": 0.4, "unenhanced_sommerfeld_coefficient_mJ_per_K2_per_mol_of_atoms": 0.93, "density_g_per_cm3": 7.38, "volume_Å3_per_atom": 13.9, "magnetic_order": "ferromagnetic", "kind_of_order_is_decided_in_this_method": false, "net_moment_μB_per_formula_unit": 2.28, "dimensions_of_bonding": 3, "is_polar": true, "nearest_neighbours_Å": {"Cr–C": 2.02, "Nb–C": 2.17, "Cr–Ga": 2.74, "Nb–Ga": 2.82}, "neighbours": {"Nb1": "3 C at 2.22 Å, 3 Ga at 2.82 Å, 3 Cr at 2.87 Å and 6 Nb at 3.10 Å", "Nb2 and Nb3": "3 C at 2.17 to 2.18 Å, 3 Ga at 2.83 to 2.84 Å and 9 Nb at 3.05 to 3.10 Å", "Cr": "3 C at 2.02 Å, 3 Ga at 2.74 Å and 3 Nb at 2.87 Å", "Ga1": "3 Cr at 2.74 Å, 3 Nb at 2.84 Å and 6 Ga at 3.10 Å", "Ga2": "6 Nb (3 at 2.82 and 3 at 2.83 Å) and 6 Ga at 3.10 Å [anticuboctahedron]", "C1": "6 Nb (3 at 2.17 and 3 at 2.18 Å) [CNb₆ octahedron]", "C2": "3 Cr at 2.02 Å and 3 Nb at 2.22 Å [CCr₃Nb₃ octahedron, angles 85 to 100°]"}, "shortest_distances_of_other_pairs_Å": {"Cr–Cr": 3.1}, "lowest_mixture_of_other_formulas": [{"formula": "Nb3GaC2", "space_group": "P6_3/mmc", "share_of_atoms": 0.75, "formation_energy_eV_per_atom": -0.642, "structure_is_by_analogy": true}, {"formula": "CrGa", "space_group": "P4/mmm", "share_of_atoms": 0.25, "formation_energy_eV_per_atom": -0.126, "structure_is_by_analogy": true}], "energy_above_that_mixture_meV_per_atom": 55}, "structure": {"cell": {"a": 3.097, "c": 13.391}, "sites": [["Nb", "1a", 0, 0, 0], ["Nb", "1a", 0, 0, 0.327], ["Nb", "1b", "1/3", "2/3", 0.5118], ["Cr", "1b", "1/3", "2/3", 0.8324], ["Ga", "1a", 0, 0, 0.6768], ["Ga", "1b", "1/3", "2/3", 0.163], ["C", "1c", "2/3", "1/3", 0.4199], ["C", "1c", "2/3", "1/3", 0.9019]], "relaxed_in": "r²SCAN", "before_relaxation": {"source": "a calculated one from the Open Quantum Materials Database", "space_group": "P3m1", "cell": {"a": 3.115, "c": 13.195}, "sites": [["Nb", "1a", 0, 0, 0], ["Nb", "1a", 0, 0, 0.331], ["Nb", "1b", "1/3", "2/3", 0.5188], ["Cr", "1b", "1/3", "2/3", 0.8363], ["Ga", "1a", 0, 0, 0.6865], ["Ga", "1b", "1/3", "2/3", 0.166], ["C", "1c", "2/3", "1/3", 0.4246], ["C", "1c", "2/3", "1/3", 0.9031]]}}, "notes_on_the_results": {"notes": ["Through its 3 C, Nb1 shares edges with 3 Cr, and corners with 6 Nb (Nb–C–Nb 89°) and 3 Cr. Through their 3 C, Nb2 and Nb3 each share edges with 3 Nb, and corners with 9 Nb (Nb–C–Nb 91 to 180°). Through its 3 C, Cr shares edges with 3 Nb, and corners with 3 Nb and 6 Cr (Cr–C–Cr 100°). That count leaves out Ga.", "The magnetic order is undecided, since the lowest states are too close to rank with confidence."]}, "run_times": {"relaxation_and_ground_state": ["The learned potential PET-OMat, first guess at the structure, which DFT may not use (8 atoms): 7 s on 4 vCPUs (AMD EPYC).", "r²SCAN single point, 8 runs (8 atoms): from 10 s (441 k-points, light settings) to 23 s (768 k-points, spin-polarised, light settings) on 4 vCPUs (AMD EPYC), summing to 2.3 min.", "r²SCAN single point, 11 runs (spin-polarised): from 11 s (16 atoms, 225 k-points, light settings) to 95 s (32 atoms, 256 k-points) on 16 vCPUs (AMD EPYC), summing to 5.8 min.", "r²SCAN relaxation, 3 runs (spin-polarised): from 13 s (8 atoms, 432 k-points, 5 steps) to 2.1 min (32 atoms, 96 k-points, 6 steps) on 16 vCPUs (AMD EPYC), summing to 2.6 min.", "r²SCAN single point with band energies (8 atoms, 1,024 k-points, bands at 192 k-points, spin-polarised): 21 s on 16 vCPUs (AMD EPYC).", "Together these used 2.5 vCPU-hours."]}}